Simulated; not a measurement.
{"series": "Ions by the loss of H from MCpH, in the gas", "what_changes": "the central atom, M", "about": "These values are gathered from the members' own records, and the series may have further members that aren't given here. A pair of members is compared in the methods that have both. The methods disagree on it if two put it in opposite orders, each by more than any stated margin, and it's otherwise too close to tell if one is within that margin. Signs are counted likewise. A percentage is null where the mean size is within the margin. Agreement between methods doesn't show that they're right.", "quantities": [{"quantity": "the threshold at 0 K of dissociative attachment, with the electron on what is lost, in eV", "methods_and_checks": ["A threshold is the least energy that an electron has to bring for the parts at rest, with no barrier or resonance calculated, and a negative one means that the step gives out energy. Single points in PySCF, in a triple-zeta basis with diffuse functions (quadruple zeta for CCSD(T)), on ωB97X-D3(BJ) structures, with a shared spin–orbit shift and, unless the value is vertical, zero-point energy. A member may never have been made. Each ion has the lowest form that any start reached. Other isomers weren't searched for, and may lie lower. Thresholds of attachment aren't checked against measurements."], "members": [{"member": "e⁻ + MgCpH → MgCp + H⁻", "ωB97M-V": 2.39, "PBE0-D3(BJ)": 2.26, "r²SCAN-D4": 2.22, "B2GP-PLYP-D3(BJ)": 2.42, "CCSD(T)": 2.29}, {"member": "e⁻ + TiCpH → TiCp + H⁻", "note": "The doublet of TiCp lies too close to its quartet to be sure of its spin.", "ωB97M-V": 2.49, "PBE0-D3(BJ)": 2.45, "r²SCAN-D4": 2.4, "B2GP-PLYP-D3(BJ)": 2.6, "CCSD(T)": 2.48}, {"member": "e⁻ + ZrCpH → ZrCp + H⁻", "note": "The doublet of ZrCp lies too close to its quartet to be sure of its spin.", "ωB97M-V": 2.49, "PBE0-D3(BJ)": 2.41, "r²SCAN-D4": 2.38, "B2GP-PLYP-D3(BJ)": 2.74, "CCSD(T)": 2.55}, {"member": "e⁻ + HfCpH → HfCp + H⁻", "note": "The methods disagree on the spin of HfCpH: the triplet is lower in r²SCAN-D4, by up to 0.05 eV. The relaxed HfCpH is taken as the singlet in every method. In ωB97M-V, HfCpH is a mixture of spins (⟨S²⟩ is 0.52, against 0.00 for a pure singlet), and no energy is corrected for that. Its own record has more doubts.", "ωB97M-V": 2.34, "PBE0-D3(BJ)": 2.42, "r²SCAN-D4": 2.42, "B2GP-PLYP-D3(BJ)": 2.52, "CCSD(T)": 2.22}, {"member": "e⁻ + MoCpH → MoCp + H⁻", "note": "The quintet of MoCpH lies too close to its triplet to be sure of its spin.", "ωB97M-V": 2.35, "PBE0-D3(BJ)": 2.41, "r²SCAN-D4": 2.3, "B2GP-PLYP-D3(BJ)": 2.67, "CCSD(T)": 2.48}, {"member": "e⁻ + WCpH → WCp + H⁻", "note": "The sextet of WCp lies too close to its quartet to be sure of its spin. WCp keeps 1 imaginary mode, of up to 73i cm⁻¹, which pushing the atoms that way didn't remove.", "ωB97M-V": 2.86, "PBE0-D3(BJ)": 2.85, "r²SCAN-D4": 2.81, "B2GP-PLYP-D3(BJ)": 3.01, "CCSD(T)": 2.8}, {"member": "e⁻ + FeCpH → FeCp + H⁻", "note": "The quartet of FeCp lies too close to its sextet to be sure of its spin.", "ωB97M-V": 2.51, "PBE0-D3(BJ)": 2.43, "r²SCAN-D4": 2.41, "B2GP-PLYP-D3(BJ)": 2.54, "CCSD(T)": 2.41}, {"member": "e⁻ + RuCpH → RuCp + H⁻", "ωB97M-V": 2.4, "PBE0-D3(BJ)": 2.49, "r²SCAN-D4": 2.57, "B2GP-PLYP-D3(BJ)": 2.66, "CCSD(T)": 2.57}, {"member": "e⁻ + NiCpH → NiCp + H⁻", "ωB97M-V": 1.98, "PBE0-D3(BJ)": 2.22, "r²SCAN-D4": 2.45, "B2GP-PLYP-D3(BJ)": 1.67, "CCSD(T)": 2.04}, {"member": "e⁻ + PdCpH → PdCp + H⁻", "note": "PdCp keeps 1 imaginary mode, of up to 122i cm⁻¹, which pushing the atoms that way didn't remove.", "ωB97M-V": 1.57, "PBE0-D3(BJ)": 1.8, "r²SCAN-D4": 1.95, "B2GP-PLYP-D3(BJ)": 2.05, "CCSD(T)": 1.86}, {"member": "e⁻ + AlCpH → AlCp + H⁻", "ωB97M-V": 0.27, "PBE0-D3(BJ)": 0.62, "r²SCAN-D4": 0.71, "B2GP-PLYP-D3(BJ)": 0.6, "CCSD(T)": 0.41}, {"member": "e⁻ + SiCpH → SiCp + H⁻", "ωB97M-V": 2.39, "PBE0-D3(BJ)": 2.36, "r²SCAN-D4": 2.29, "B2GP-PLYP-D3(BJ)": 2.55, "CCSD(T)": 2.4}], "agreement": {"margin": 0.05, "all methods": {"on_each_member's_sign": {"agree": 12, "disagree": 0}, "on_each_pair's_order": {"agree": 34, "disagree": 13, "too_close_to_tell": 19}}, "PBE0-D3(BJ) against ωB97M-V": {"on_each_member's_sign": {"agree": 12, "disagree": 0}, "on_each_pair's_order": {"agree": 43, "disagree": 2, "too_close_to_tell": 21}, "mean_difference": 0.0567, "mean_absolute_difference_as_percent_of_the_mean_size": 5.5, "mean_absolute_difference_in_changes_between_members_as_percent_of_their_mean_size": 27.5}, "r²SCAN-D4 against ωB97M-V": {"on_each_member's_sign": {"agree": 12, "disagree": 0}, "on_each_pair's_order": {"agree": 41, "disagree": 7, "too_close_to_tell": 18}, "mean_difference": 0.0725, "mean_absolute_difference_as_percent_of_the_mean_size": 8.5, "mean_absolute_difference_in_changes_between_members_as_percent_of_their_mean_size": 41.5}, "B2GP-PLYP-D3(BJ) against ωB97M-V": {"on_each_member's_sign": {"agree": 12, "disagree": 0}, "on_each_pair's_order": {"agree": 46, "disagree": 5, "too_close_to_tell": 15}, "mean_difference": 0.166, "mean_absolute_difference_as_percent_of_the_mean_size": 10.0, "mean_absolute_difference_in_changes_between_members_as_percent_of_their_mean_size": 35.0}, "CCSD(T) against ωB97M-V": {"on_each_member's_sign": {"agree": 12, "disagree": 0}, "on_each_pair's_order": {"agree": 48, "disagree": 3, "too_close_to_tell": 15}, "mean_difference": 0.0392, "mean_absolute_difference_as_percent_of_the_mean_size": 4.8, "mean_absolute_difference_in_changes_between_members_as_percent_of_their_mean_size": 23.7}}}, {"quantity": "the threshold at 0 K of dissociative ionisation, in eV", "methods_and_checks": ["A threshold is the least energy that an electron has to bring for the parts at rest, with no barrier or resonance calculated, and a negative one means that the step gives out energy. Single points in PySCF, in a triple-zeta basis with diffuse functions (quadruple zeta for CCSD(T)), on ωB97X-D3(BJ) structures, with a shared spin–orbit shift and, unless the value is vertical, zero-point energy. A member may never have been made. Each ion has the lowest form that any start reached. Other isomers weren't searched for, and may lie lower. The check that follows covers only the members that are marked as within it. On 16 measured thresholds of dissociative ionisation (of halomethanes, three hydrides and three carbonyls), ωB97M-V is off by a mean of 0.25 eV (2.1%), which passes the limit of 3% that was set beforehand, as do its trends."], "members": [{"member": "e⁻ + MgCpH → MgCp⁺ + H + 2 e⁻", "ωB97M-V": 9.58, "PBE0-D3(BJ)": 9.47, "r²SCAN-D4": 9.52, "B2GP-PLYP-D3(BJ)": 9.51, "CCSD(T)": 9.59}, {"member": "e⁻ + TiCpH → TiCp⁺ + H + 2 e⁻", "ωB97M-V": 8.67, "PBE0-D3(BJ)": 8.53, "r²SCAN-D4": 8.61, "B2GP-PLYP-D3(BJ)": 8.63, "CCSD(T)": 8.78}, {"member": "e⁻ + ZrCpH → ZrCp⁺ + H + 2 e⁻", "ωB97M-V": 8.6, "PBE0-D3(BJ)": 8.47, "r²SCAN-D4": 8.55, "B2GP-PLYP-D3(BJ)": 8.57, "CCSD(T)": 8.71}, {"member": "e⁻ + HfCpH → HfCp⁺ + H + 2 e⁻", "note": "The methods disagree on the spin of HfCpH: the triplet is lower in r²SCAN-D4, by up to 0.05 eV. The relaxed HfCpH is taken as the singlet in every method. The methods disagree on the spin of HfCp⁺: the triplet is lower in PBE0-D3(BJ) and r²SCAN-D4, by up to 0.08 eV. The relaxed HfCp⁺ is taken as the singlet in every method. Its own record has more doubts.", "ωB97M-V": 9.07, "PBE0-D3(BJ)": 8.91, "r²SCAN-D4": 9.0, "B2GP-PLYP-D3(BJ)": 8.96, "CCSD(T)": 9.1}, {"member": "e⁻ + MoCpH → MoCp⁺ + H + 2 e⁻", "note": "The quintet of MoCpH lies too close to its triplet to be sure of its spin.", "ωB97M-V": 8.86, "PBE0-D3(BJ)": 8.78, "r²SCAN-D4": 8.91, "B2GP-PLYP-D3(BJ)": 8.81, "CCSD(T)": 8.97}, {"member": "e⁻ + WCpH → WCp⁺ + H + 2 e⁻", "note": "The methods disagree on the spin of WCp⁺: the triplet is lower in B2GP-PLYP-D3(BJ), by up to 0.04 eV. The relaxed WCp⁺ is taken as the quintet in every method.", "ωB97M-V": 9.83, "PBE0-D3(BJ)": 9.66, "r²SCAN-D4": 9.7, "B2GP-PLYP-D3(BJ)": 9.82, "CCSD(T)": 9.84}, {"member": "e⁻ + FeCpH → FeCp⁺ + H + 2 e⁻", "ωB97M-V": 9.77, "PBE0-D3(BJ)": 9.63, "r²SCAN-D4": 9.76, "B2GP-PLYP-D3(BJ)": 9.72, "CCSD(T)": 9.85}, {"member": "e⁻ + RuCpH → RuCp⁺ + H + 2 e⁻", "ωB97M-V": 8.9, "PBE0-D3(BJ)": 8.81, "r²SCAN-D4": 8.98, "B2GP-PLYP-D3(BJ)": 8.77, "CCSD(T)": 8.95}, {"member": "e⁻ + NiCpH → NiCp⁺ + H + 2 e⁻", "ωB97M-V": 9.67, "PBE0-D3(BJ)": 9.57, "r²SCAN-D4": 9.74, "B2GP-PLYP-D3(BJ)": 9.58, "CCSD(T)": 9.69}, {"member": "e⁻ + PdCpH → PdCp⁺ + H + 2 e⁻", "ωB97M-V": 9.31, "PBE0-D3(BJ)": 9.21, "r²SCAN-D4": 9.34, "B2GP-PLYP-D3(BJ)": 9.31, "CCSD(T)": 9.52}, {"member": "e⁻ + AlCpH → AlCp⁺ + H + 2 e⁻", "ωB97M-V": 8.73, "PBE0-D3(BJ)": 8.68, "r²SCAN-D4": 8.73, "B2GP-PLYP-D3(BJ)": 8.67, "CCSD(T)": 8.77}, {"member": "e⁻ + SiCpH → SiCp⁺ (rearranged) + H + 2 e⁻", "note": "SiCp⁺ has 2 new Si–C contacts at a bonding distance (2.14 Å). So this value isn't comparable with an intact ion's.", "ωB97M-V": 7.92, "PBE0-D3(BJ)": 7.96, "r²SCAN-D4": 8.07, "B2GP-PLYP-D3(BJ)": 8.0, "CCSD(T)": 8.07}], "agreement": {"margin": 0.05, "all methods": {"on_each_member's_sign": {"agree": 12, "disagree": 0}, "on_each_pair's_order": {"agree": 60, "disagree": 1, "too_close_to_tell": 5}}, "PBE0-D3(BJ) against ωB97M-V": {"on_each_member's_sign": {"agree": 12, "disagree": 0}, "on_each_pair's_order": {"agree": 64, "disagree": 0, "too_close_to_tell": 2}, "mean_difference": -0.102, "mean_absolute_difference_as_percent_of_the_mean_size": 1.2, "mean_absolute_difference_in_changes_between_members_as_percent_of_their_mean_size": 9.2}, "r²SCAN-D4 against ωB97M-V": {"on_each_member's_sign": {"agree": 12, "disagree": 0}, "on_each_pair's_order": {"agree": 61, "disagree": 1, "too_close_to_tell": 4}, "mean_difference": 0.0, "mean_absolute_difference_as_percent_of_the_mean_size": 0.7, "mean_absolute_difference_in_changes_between_members_as_percent_of_their_mean_size": 13.9}, "B2GP-PLYP-D3(BJ) against ωB97M-V": {"on_each_member's_sign": {"agree": 12, "disagree": 0}, "on_each_pair's_order": {"agree": 64, "disagree": 0, "too_close_to_tell": 2}, "mean_difference": -0.0467, "mean_absolute_difference_as_percent_of_the_mean_size": 0.7, "mean_absolute_difference_in_changes_between_members_as_percent_of_their_mean_size": 9.3}, "CCSD(T) against ωB97M-V": {"on_each_member's_sign": {"agree": 12, "disagree": 0}, "on_each_pair's_order": {"agree": 63, "disagree": 0, "too_close_to_tell": 3}, "mean_difference": 0.0775, "mean_absolute_difference_as_percent_of_the_mean_size": 0.9, "mean_absolute_difference_in_changes_between_members_as_percent_of_their_mean_size": 10.7}}}, {"quantity": "the threshold at 0 K of dissociative attachment, with the electron on what remains, in eV", "methods_and_checks": ["A threshold is the least energy that an electron has to bring for the parts at rest, with no barrier or resonance calculated, and a negative one means that the step gives out energy. Single points in PySCF, in a triple-zeta basis with diffuse functions (quadruple zeta for CCSD(T)), on ωB97X-D3(BJ) structures, with a shared spin–orbit shift and, unless the value is vertical, zero-point energy. A member may never have been made. Each ion has the lowest form that any start reached. Other isomers weren't searched for, and may lie lower. Thresholds of attachment aren't checked against measurements."], "members": [{"ωB97M-V": 2.1, "PBE0-D3(BJ)": 1.95, "r²SCAN-D4": 2.16, "B2GP-PLYP-D3(BJ)": 2.0, "CCSD(T)": 2.07}, {"note": "The methods disagree on the spin of TiCp⁻: the quintet is lower in PBE0-D3(BJ) and r²SCAN-D4, by up to 0.15 eV. The relaxed TiCp⁻ is taken as the triplet in every method. In r²SCAN-D4, TiCp⁻ slid away from the electronic state that it started in.", "ωB97M-V": 2.72, "PBE0-D3(BJ)": 2.7, "r²SCAN-D4": 2.69, "B2GP-PLYP-D3(BJ)": 2.67, "CCSD(T)": 2.61}, {"note": "In ωB97M-V, ZrCp⁻ is a mixture of spins (⟨S²⟩ is 2.20, against 2.00 for a pure triplet), and no energy is corrected for that.", "ωB97M-V": 2.61, "PBE0-D3(BJ)": 2.38, "r²SCAN-D4": 2.41, "B2GP-PLYP-D3(BJ)": 2.57, "CCSD(T)": 2.39}, {"note": "The methods disagree on the spin of HfCpH: the triplet is lower in r²SCAN-D4, by up to 0.05 eV. The relaxed HfCpH is taken as the singlet in every method. In ωB97M-V, HfCpH is a mixture of spins (⟨S²⟩ is 0.52, against 0.00 for a pure singlet), and no energy is corrected for that. Its own record has more doubts.", "ωB97M-V": 2.87, "PBE0-D3(BJ)": 2.52, "r²SCAN-D4": 2.56, "B2GP-PLYP-D3(BJ)": 2.74, "CCSD(T)": 2.55}, {"note": "The quintet of MoCpH lies too close to its triplet to be sure of its spin.", "ωB97M-V": 2.17, "PBE0-D3(BJ)": 2.03, "r²SCAN-D4": 1.92, "B2GP-PLYP-D3(BJ)": 2.23, "CCSD(T)": 2.08}, {"note": "The methods disagree on the spin of WCp⁻: the singlet is lower in B2GP-PLYP-D3(BJ), by up to 0.04 eV. The relaxed WCp⁻ is taken as the triplet in every method. The quintet of WCp⁻ lies too close to its triplet to be sure of its spin. Its own record has more doubts.", "ωB97M-V": 2.83, "PBE0-D3(BJ)": 2.75, "r²SCAN-D4": 2.69, "B2GP-PLYP-D3(BJ)": 2.81, "CCSD(T)": 2.51}, {"ωB97M-V": 2.41, "PBE0-D3(BJ)": 2.37, "r²SCAN-D4": 2.27, "B2GP-PLYP-D3(BJ)": 2.39, "CCSD(T)": 2.36}, {"note": "The methods disagree on the spin of RuCp⁻: in CCSD(T) the triplet, at the neutral's structure, is 0.06 eV below the relaxed quintet that is given, in electronic energy. The methods disagree on the spin of RuCp⁻: the triplet is lower in B2GP-PLYP-D3(BJ), by up to 0.09 eV. The relaxed RuCp⁻ is taken as the quintet in every method.", "ωB97M-V": 2.68, "PBE0-D3(BJ)": 2.53, "r²SCAN-D4": 2.55, "B2GP-PLYP-D3(BJ)": 2.78, "CCSD(T)": 2.75}, {"note": "The singlet of NiCp⁻ lies too close to its triplet to be sure of its spin.", "ωB97M-V": 2.14, "PBE0-D3(BJ)": 2.05, "r²SCAN-D4": 2.23, "B2GP-PLYP-D3(BJ)": 1.48, "CCSD(T)": 2.03}, {"note": "PdCp⁻ has 2 stretched or broken Pd–C bonds (3.37 Å). So this value isn't comparable with an intact ion's.", "ωB97M-V": 1.12, "PBE0-D3(BJ)": 1.09, "r²SCAN-D4": 1.27, "B2GP-PLYP-D3(BJ)": 1.04, "CCSD(T)": 1.21}, {"note": "The methods disagree on the spin of SiCp⁻: the triplet is lower in r²SCAN-D4, by up to 0.04 eV. The relaxed SiCp⁻ is taken as the singlet in every method.", "ωB97M-V": 2.48, "PBE0-D3(BJ)": 2.35, "r²SCAN-D4": 2.36, "B2GP-PLYP-D3(BJ)": 2.47, "CCSD(T)": 2.36}]}]}